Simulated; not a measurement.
{"material": "amorphous SiO₂/largely crystalline HfO₂ with an oxide layer of 75% Sr and 25% In", "family": "dipole layers between amorphous silica and largely crystalline hafnia", "design": {"dopant": "Sr", "codopant": "In", "share": 25}, "added_cations_1e14_per_cm2": {"In": 1.81, "Sr": 5.44}, "method": "Learned potentials made this structure. NEP89 quenched the two films, and PET-MAD relaxed them, and then, with every mass set to 25 u, melted the middle of the stack at 5000 K, held it at 3200 K for 4.5 ps, cooled it to 1400 K in 9 ps and then to 100 K, and relaxed it. r²SCAN at 500 eV (PAW, Γ point, dipole correction) then relaxed it for up to 12 steps, towards 0.12 eV/Å. Atoms tagged 0 stayed where the potentials put them, and those tagged 2 moved as one body. The undoped stacks' and crystalline oxides' values were calculated beforehand in the DFT code, with the same PAW files. A threshold shift is the vacuum step of a blank, which is the same stack with a layer of HfO₂, less this stack's.", "check_against_measurements": "This method missed its check: for six elements, differences between mean shifts were 0.32 V off, where 0.25 was allowed and predicting no change gives 0.44. That supports a large change's direction, and not its size. The other quantities are unchecked. No measured shift was compared for In. Measured with Sr alone, in other stacks: the most negative of five caps of unknown dose (Kirsch et al., Applied Physics Letters, 2008), whose shifts were 0.25 to 0.6 V in size (Sivasubramani et al., VLSI Symposium 2007).", "limits": "There is no silicon channel, gate metal or fixed charge, and the layer was put at the interface by hand. The potentials have no explicit long-range electrostatics. PET-MAD's energies favour large dipoles more than r²SCAN's do, so it probably exaggerates differences between layers. The slab's free faces can set its gap. The melt's height is fixed by an assumed volume for each oxide, which the added thickness mostly repeats.", "note": "This is one small glass. Its step scatters from glass to glass by 0.6 to 1.2 V, depending on the layer, so only the mean of many is a prediction. A state's shares are as the DFT code divides it among the atoms, and another division would give other shares.", "zero_of_the_shifts": "The blank only adds HfO₂ to HfO₂, which should shift nothing, yet its vacuum step lies 0.26 ± 0.05 V from that of the stack with no layer, for an unknown cause. So the zero of these shifts is unsure by about that much, and those from the blank were mostly more negative than the measured ones.", "threshold_shift_of_all_cells_V": {"mean": -1.067, "standard_error": 0.08, "cells": 127, "mean_from_the_stack_with_no_layer": -0.805}, "r2SCAN": {"vacuum_step_hafnia_less_silica_eV": -0.772, "slab_gap_eV": 3.124, "highest_filled_state_shares": {"O": 0.95, "Si": 0.02, "Hf": 0.0, "Sr": 0.02, "In": 0.0}, "lowest_empty_state_shares": {"O": 0.56, "Si": 0.07, "Hf": 0.01, "Sr": 0.03, "In": 0.34}, "threshold_shift_V": -0.728, "largest_force_left_eV_per_angstrom": 0.119, "dopants": {"In": {"effective_coordination_number": 4.37, "oxygen_bond_angstrom": 2.112, "share_of_its_oxygens_on_Si": 0.89, "share_of_its_oxygens_on_Hf": 0.0}, "Sr": {"effective_coordination_number": 5.5, "oxygen_bond_angstrom": 2.583, "share_of_its_oxygens_on_Si": 0.55, "share_of_its_oxygens_on_Hf": 0.55}}, "Si_O_Si_bridges": 41, "oxygens_on_one_Si": 14, "O_O_bonds": 0}, "structure_from_the_learned_potentials": {"cell_angstrom": [10.5, 10.5, 29.0], "elements": "O Si O O O O Si O O O Si O O O Si O O Si O Si O Si O O O Si O Si Si O Si Si O O O O Si O O O O O Si O O O O O Si Si Si Si O O O O O O O O Si O O Si Si Si O O Si O Si O O Hf O Hf Hf Hf Hf O Hf O Hf Hf O O Hf O Hf O Hf O Hf O O Hf O O O Hf O Hf O O O O O O O O O O Hf O O O O O O O O O O O Hf Hf Hf O Hf O O Hf O O O O Hf O Hf O Hf O O O O O Sr O O Sr Sr O Sr In Sr Sr O O O O In", "tags": "01010000100110100100010101110100001000111101111011010101101111101001001111221122122112121211222211111221222112212122211112221221111212111222212111111111111111111", "positions_angstrom": [[2.121, 7.28, 5.176], [6.376, 8.487, 9.913], [10.264, 1.556, 7.911], [5.66, 5.483, 14.713], [2.691, 8.242, 7.665], [8.355, 8.876, 6.73], [4.831, 10.38, 6.06], [0.05, 10.174, 5.95], [8.48, 0.713, 10.039], [6.27, 8.581, 8.298], [0.687, 0.964, 6.687], [1.57, 0.949, 12.154], [1.352, 2.979, 9.954], [10.127, 7.461, 5.547], [0.301, 1.932, 12.763], [0.096, 8.623, 7.963], [5.405, 4.219, 6.326], [5.251, 5.824, 10.112], [1.073, 3.748, 7.516], [0.381, 2.865, 8.67], [3.674, 9.359, 5.481], [8.699, 2.299, 10.392], [3.021, 3.514, 5.653], [7.718, 4.771, 12.504], [0.8, 4.905, 5.192], [6.321, 6.895, 14.946], [1.982, 5.277, 11.25], [5.736, 1.055, 12.967], [0.868, 6.426, 5.76], [4.29, 0.646, 12.268], [1.425, 3.586, 5.94], [3.498, 0.993, 8.282], [4.831, 1.484, 5.585], [4.603, 10.494, 7.652], [5.236, 9.127, 10.733], [6.742, 6.724, 6.568], [9.913, 8.779, 6.5], [4.023, 2.496, 7.884], [3.188, 0.808, 9.866], [9.561, 2.106, 11.738], [6.549, 6.825, 10.342], [6.024, 2.68, 12.94], [6.857, 8.356, 6.812], [3.942, 6.682, 10.483], [3.264, 2.894, 11.526], [9.44, 3.298, 9.352], [5.416, 4.62, 11.143], [1.055, 6.288, 7.378], [2.39, 6.793, 10.95], [6.625, 3.79, 11.869], [1.317, 7.613, 8.268], [0.934, 8.383, 15.845], [0.813, 2.128, 5.537], [2.052, 8.729, 14.672], [2.126, 0.716, 7.43], [0.968, 3.428, 12.648], [9.982, 6.84, 12.483], [6.137, 9.443, 5.816], [7.869, 8.803, 10.598], [1.389, 7.321, 9.813], [3.054, 1.287, 11.426], [7.243, 2.913, 10.656], [7.04, 0.296, 12.266], [5.452, 5.758, 6.939], [8.284, 10.227, 11.326], [3.242, 7.932, 6.148], [4.287, 6.706, 6.332], [5.648, 0.447, 14.431], [4.372, 2.923, 6.341], [5.309, 5.519, 8.546], [1.878, 3.707, 11.335], [2.3, 7.845, 12.142], [7.661, 6.773, 15.969], [7.994, 5.596, 17.574], [2.591, 3.442, 21.803], [4.341, 4.856, 22.289], [1.307, 6.128, 18.292], [0.648, 0.501, 18.297], [4.341, 10.103, 22.302], [6.095, 5.968, 22.009], [6.01, 3.67, 19.701], [9.59, 3.438, 21.807], [0.841, 4.853, 22.289], [2.781, 3.382, 19.645], [4.344, 4.795, 20.162], [2.591, 0.716, 22.006], [9.324, 8.581, 19.678], [4.34, 8.729, 23.774], [2.399, 8.825, 19.696], [7.837, 3.48, 23.762], [4.563, 0.794, 18.961], [3.581, 2.696, 15.116], [9.592, 2.187, 23.391], [2.59, 8.69, 21.819], [4.338, 3.484, 23.76], [0.842, 10.102, 22.302], [8.08, 1.054, 16.231], [1.075, 2.227, 19.485], [1.03, 4.72, 20.156], [9.886, 3.545, 19.63], [5.359, 8.128, 15.367], [7.843, 4.854, 22.292], [0.841, 6.288, 23.82], [7.888, 10.016, 20.122], [4.342, 1.045, 23.819], [6.088, 3.444, 21.805], [6.089, 8.691, 21.819], [6.235, 4.928, 18.097], [7.934, 4.299, 20.103], [0.842, 1.044, 23.821], [0.844, 3.482, 23.76], [9.893, 5.031, 18.23], [2.591, 7.435, 23.398], [6.423, 2.006, 18.704], [7.847, 6.288, 23.823], [9.591, 0.711, 22.011], [6.093, 0.716, 22.009], [9.351, 2.04, 18.295], [6.929, 7.588, 13.502], [0.97, 1.543, 16.632], [0.593, 7.53, 19.554], [9.592, 5.966, 22.005], [9.589, 8.687, 21.818], [4.341, 6.289, 23.818], [7.695, 0.521, 18.149], [7.84, 10.101, 22.304], [6.092, 2.192, 23.39], [2.724, 10.485, 18.514], [2.283, 3.083, 16.388], [8.064, 7.213, 18.932], [1.234, 9.312, 17.114], [2.592, 2.192, 23.388], [4.299, 9.646, 20.21], [2.59, 5.968, 22.004], [3.584, 2.306, 17.929], [0.92, 6.826, 16.43], [9.638, 2.454, 16.031], [7.842, 1.042, 23.824], [9.593, 7.434, 23.398], [0.841, 8.729, 23.774], [6.093, 7.437, 23.4], [3.05, 7.261, 18.717], [7.836, 8.728, 23.776], [9.414, 9.831, 18.08], [9.458, 9.855, 12.36], [8.358, 4.032, 16.162], [3.908, 9.889, 16.006], [0.574, 3.88, 15.644], [5.867, 10.142, 17.841], [5.851, 3.316, 15.542], [7.927, 9.719, 14.652], [4.381, 2.214, 20.32], [9.818, 5.644, 14.633], [0.517, 8.574, 13.009], [4.516, 8.518, 12.912], [5.637, 7.566, 19.525], [10.146, 1.631, 14.192], [2.425, 4.513, 17.906], [0.682, 9.972, 20.152], [10.053, 8.482, 14.962], [8.047, 6.77, 11.965]]}, "structure_after_r2SCAN": {"cell_angstrom": [10.5, 10.5, 29.0], "elements": "O Si O O O O Si O O O Si O O O Si O O Si O Si O Si O O O Si O Si Si O Si Si O O O O Si O O O O O Si O O O O O Si Si Si Si O O O O O O O O Si O O Si Si Si O O Si O Si O O Hf O Hf Hf Hf Hf O Hf O Hf Hf O O Hf O Hf O Hf O Hf O O Hf O O O Hf O Hf O O O O O O O O O O Hf O O O O O O O O O O O Hf Hf Hf O Hf O O Hf O O O O Hf O Hf O Hf O O O O O Sr O O Sr Sr O Sr In Sr Sr O O O O In", "tags": "01010000100110100100010101110100001000111101111011010101101111101001001111221122122112121211222211111221222112212122211112221221111212111222212111111111111111111", "positions_angstrom": [[2.121, 7.28, 5.176], [6.401, 8.53, 9.917], [10.264, 1.556, 7.911], [5.963, 5.68, 14.709], [2.691, 8.242, 7.665], [8.355, 8.876, 6.73], [4.831, 10.38, 6.06], [0.05, 10.174, 5.95], [8.533, 0.815, 9.977], [6.27, 8.581, 8.298], [0.687, 0.964, 6.687], [1.653, 0.96, 12.104], [1.397, 2.939, 9.915], [10.127, 7.461, 5.547], [0.388, 1.982, 12.681], [0.096, 8.623, 7.963], [5.405, 4.219, 6.326], [5.294, 5.888, 10.097], [1.073, 3.748, 7.516], [0.381, 2.865, 8.67], [3.674, 9.359, 5.481], [8.727, 2.389, 10.369], [3.021, 3.514, 5.653], [7.828, 4.881, 12.376], [0.8, 4.905, 5.192], [6.59, 7.106, 14.946], [2.068, 5.281, 11.132], [5.866, 1.167, 12.946], [0.868, 6.426, 5.76], [4.397, 0.731, 12.297], [1.425, 3.586, 5.94], [3.498, 0.993, 8.282], [4.831, 1.484, 5.585], [4.603, 10.494, 7.652], [5.276, 9.168, 10.761], [6.742, 6.724, 6.568], [9.913, 8.779, 6.5], [4.023, 2.496, 7.884], [3.25, 0.779, 9.868], [9.602, 2.214, 11.715], [6.59, 6.881, 10.327], [6.175, 2.784, 12.902], [6.857, 8.356, 6.812], [3.973, 6.748, 10.376], [3.36, 2.912, 11.432], [9.475, 3.376, 9.323], [5.44, 4.71, 11.162], [1.055, 6.288, 7.378], [2.446, 6.817, 10.902], [6.701, 3.901, 11.815], [1.317, 7.613, 8.268], [1.328, 8.669, 15.682], [0.813, 2.128, 5.537], [2.414, 9.014, 14.499], [2.126, 0.716, 7.43], [1.083, 3.455, 12.563], [10.099, 7.026, 12.422], [6.137, 9.443, 5.816], [7.913, 8.886, 10.533], [1.394, 7.365, 9.819], [3.158, 1.304, 11.412], [7.268, 3.013, 10.581], [7.126, 0.401, 12.187], [5.452, 5.758, 6.939], [8.342, 10.309, 11.245], [3.242, 7.932, 6.148], [4.287, 6.706, 6.332], [5.882, 0.586, 14.419], [4.372, 2.923, 6.341], [5.309, 5.519, 8.546], [1.972, 3.716, 11.244], [2.401, 7.83, 12.126], [7.994, 7.041, 15.891], [8.421, 5.863, 17.474], [3.071, 3.774, 21.622], [4.821, 5.188, 22.108], [1.793, 6.446, 18.117], [1.104, 0.806, 18.136], [4.821, 10.436, 22.121], [6.576, 6.3, 21.827], [6.464, 3.984, 19.538], [10.07, 3.771, 21.626], [1.321, 5.186, 22.108], [3.251, 3.715, 19.455], [4.799, 5.106, 19.98], [3.071, 1.048, 21.825], [9.821, 8.891, 19.513], [4.82, 9.062, 23.593], [2.868, 9.138, 19.525], [8.317, 3.813, 23.58], [5.023, 1.122, 18.786], [3.97, 2.955, 14.926], [10.072, 2.52, 23.21], [3.07, 9.022, 21.638], [4.818, 3.816, 23.578], [1.322, 10.434, 22.121], [8.404, 1.354, 16.117], [1.544, 2.556, 19.296], [1.521, 5.049, 19.961], [10.372, 3.871, 19.45], [5.598, 8.288, 15.432], [8.323, 5.186, 22.111], [1.321, 6.62, 23.638], [8.36, 10.312, 19.959], [4.822, 1.377, 23.638], [6.568, 3.776, 21.624], [6.569, 9.024, 21.638], [6.65, 5.212, 17.93], [8.41, 4.619, 19.883], [1.322, 1.376, 23.64], [1.324, 3.815, 23.578], [10.373, 5.329, 18.04], [3.072, 7.767, 23.217], [6.875, 2.31, 18.545], [8.327, 6.62, 23.641], [10.071, 1.043, 21.83], [6.573, 1.049, 21.827], [9.806, 2.333, 18.137], [7.107, 7.808, 13.479], [1.398, 1.81, 16.453], [1.075, 7.836, 19.392], [10.072, 6.298, 21.823], [10.069, 9.02, 21.636], [4.821, 6.621, 23.637], [8.136, 0.812, 18.029], [8.32, 10.434, 22.123], [6.572, 2.524, 23.208], [3.183, 10.789, 18.327], [2.691, 3.368, 16.194], [8.563, 7.524, 18.766], [1.659, 9.59, 16.953], [3.072, 2.525, 23.207], [4.755, 9.99, 20.033], [3.07, 6.3, 21.822], [4.046, 2.617, 17.735], [1.352, 7.112, 16.26], [10.016, 2.705, 15.929], [8.322, 1.375, 23.643], [10.073, 7.766, 23.217], [1.322, 9.062, 23.593], [6.573, 7.769, 23.219], [3.52, 7.606, 18.507], [8.317, 9.06, 23.594], [9.871, 10.137, 17.913], [9.565, 9.988, 12.238], [8.766, 4.307, 16.048], [4.176, 10.143, 15.961], [0.951, 4.09, 15.44], [6.337, 10.381, 17.746], [6.246, 3.518, 15.532], [8.193, 9.935, 14.608], [4.838, 2.53, 20.144], [10.212, 5.92, 14.605], [0.677, 8.774, 12.858], [4.587, 8.57, 12.986], [6.156, 8.052, 19.244], [10.316, 1.692, 14.136], [2.879, 4.824, 17.698], [1.154, 10.284, 19.972], [10.41, 8.75, 14.854], [8.151, 6.889, 11.964]]}, "run_times": ["melt and quench of 2 cells with the learned potential PET-MAD, 64 runs (161 atoms): 3,834 to 8,552 s each on 4 vCPUs (AMD EPYC).", "r²SCAN relaxation, 128 runs (161 atoms): 103 to 1,333 s each on 16 vCPUs (AMD EPYC, Intel Xeon).", "HSE06 single point, 4 runs (161 atoms): 414 to 574 s each on 16 vCPUs (AMD EPYC)."]}